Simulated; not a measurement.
{"formula": "Al", "space_group": "Fm-3m", "property": "the elastic constants, and the bulk, shear and Young's moduli", "method": {"name": "small strains, starting from the crystal as relaxed in optB88-vdW", "program": "VASP 6.6.1", "run_in": "optB88-vdW", "as_run": ["VASP strained the relaxed crystal, in optB88-vdW."], "in_general": "The cell is strained slightly along each independent direction, its atoms are relaxed, and the elastic constants are read from the stresses, in the ground state's own method and magnetic order. The moduli are Hill's means for a dense polycrystal at 0 K. They say how a perfect crystal gives at first, and nothing of when it yields or breaks. Our DFT code, VASP or ABINIT gives the forces and stresses, and our own scripts fit the constants to them. Outside our DFT code they also relax the atoms, and they correct VASP's stress for its cutoff."}, "notes": ["VASP strained the relaxed crystal, in optB88-vdW."], "structure": {"cell": {"a": 4.054}, "sites": [["Al", "4a", 0, 0, 0]], "relaxed_in": "optB88-vdW", "starting_structure": "a measured one from the Crystallography Open Database"}, "values": {"bulk_modulus_in_GPa": 70, "shear_modulus_in_GPa": 22, "Young's_modulus_in_GPa": 61}, "notes_on_the_results": {"notes": ["Elastic constants in GPa (atoms relaxed under strains of about 2%): C₁₁ = 98.7, C₁₂ = 55.3, C₄₄ = 23.0.", "A polycrystal, by Hill's mean: bulk modulus 69.8 GPa, shear modulus 22.5 GPa, Young's modulus 60.9 GPa, Poisson's ratio 0.35."]}, "run_times": {"this_calculation": ["The learned potential PET-OMat, finite-difference Hessian to precondition DFT's relaxation, 2 runs (1 atom): 1 s each on 4 vCPUs (AMD EPYC).", "VASP, optB88-vdW relaxation in a fixed cell for the elastic constants, 2 runs (1 atom, 28×28×28 k-mesh, 1 step): 28 to 37 s each on 16 vCPUs (AMD EPYC).", "Together these used 17 vCPU-minutes."]}}